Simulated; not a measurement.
{"formula": "SiP2", "space_group": "Pa-3", "property": "relaxed structure and ground state", "method": {"name": "OFR2", "program": "VASP 6.6.1", "in_general": "The crystal is relaxed with density functional theory in VASP, a plane-wave PAW code, using OFR2, a meta-GGA functional that takes the density's Laplacian in place of the orbitals' kinetic energy, with spin. DFT starts from a learned potential's guess (PET-MAD or PET-OMat) where that lies near the starting structure, and from the starting structure too where the guess goes far. A few collinear magnetic orders are tried wherever a moment survives, and the relaxation keeps the starting symmetry unless such an order lowers it. All this is at 0 K, for perfectly ordered crystals, without zero-point energy, spin–orbit coupling, a Hubbard U or long-range dispersion forces. VASP gives the energies, forces and stresses, and our own optimiser moves the atoms and the cell, with the stress corrected for the finite cutoff. In our tests 14 of 17 magnets with up to four atoms gave a result, for 4 to 38 core-hours each, and most larger ones hadn't after three hours on 16 CPUs. Its stress missed its energy's slope by enough to move the volumes of elemental H, Mn and Fe by 4 to 5%, and its forces on Zr were noisy by up to 0.08 eV/Å. Two elements that it doesn't take here converged in it to energies that seem too low by over 0.1 eV per atom, and a compound could do the same.", "caveats": ["In our tests this functional took one or more elements, which it isn't run on, to energies that seem too low by over 0.1 eV per atom. A compound could do the same."]}, "structure": {"cell": {"a": 5.721}, "sites": [["Si", "4a", 0, 0, 0], ["P", "8c", 0.391, 0.391, 0.391]], "relaxed_in": "OFR2", "starting_structure": "a measured one from the Crystallography Open Database", "before_relaxation": {"space_group": "Pa-3", "cell": {"a": 5.691}, "sites": [["Si", "4a", 0, 0, 0], ["P", "8c", 0.3906, 0.3906, 0.3906]]}}, "values": {"volume_Å3_per_atom": 15.61, "density_g_per_cm3": 3.19, "formation_energy_eV_per_atom": -0.147, "band_gap_eV": 0.0, "magnetic_order": "none"}, "measured": ["Measured at an unlisted temperature: a = 5.691 Å (Zeitschrift für Kristallographie 167, 1, 1984; COD 8104412). The relaxed volume is 1.6% larger. In the measured cell, the relaxed fractional coordinates put every atom within 0.01 Å of its measured place."], "notes_on_the_results": {"notes": ["Relaxed SiP₂: space group Pa-3, 12 atoms in the primitive cell, 15.61 Å³ per atom, 3.19 g/cm³", "Neighbours: Si has 6 P at 2.40 Å [SiP₆ octahedron, angles 86 to 94°]. P has 1 P at 2.16 Å and 3 Si at 2.40 Å.", "Formation energy: −0.147 eV per atom, from Si (space group Fd-3m) and black P (space group Cmce; measured enthalpies usually start from red P or else from white P, which lies higher).", "Magnetism: no moments survive from a start with parallel spins.", "Band gap (OFR2): none, as the valence and conduction bands overlap, by at least 0.68 eV. The density of states at the Fermi level, averaged over about 0.1 eV, is 0.13 per eV per atom."]}, "run_times": {"this_calculation": ["VASP, OFR2 single point, 2 runs (12 atoms): 48 s (32 k-points, spin-polarised, light settings) and 78 s (250 k-points) on 4 vCPUs (AMD EPYC).", "The learned potential PET-OMat, finite-difference Hessian to precondition DFT's relaxation (12 atoms): 11 s on 4 vCPUs (AMD EPYC).", "VASP, OFR2 relaxation (12 atoms, 108 k-points, 3 steps): 1.8 min on 4 vCPUs (AMD EPYC).", "VASP, OFR2 single point with band energies (12 atoms, 250 k-points, bands at 193 k-points): 1.9 min on 16 vCPUs (Intel Xeon).", "Together these used 46 vCPU-minutes."]}}